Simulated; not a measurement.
{"formula": "Hf2Fe2Ge2C", "space_group": "C2/m", "property": "relaxed structure and formation energy", "method": {"name": "r²SCAN", "program": "dft", "known_error": "On magnetic metals in our tests, it missed measured formation enthalpies by 0.08 eV per atom and volumes by 2% on average. Its competing phases and elements may have used any of our builds. Put on one zero, their energies agreed within 0.13 meV per atom in nine of ten, but about one magnetic run in fifty ended in another state."}, "notes": ["A learned potential took the relaxation's first steps, and DFT finished it. No distortion of lower symmetry was looked for, except any that an order of spins or orbitals brings, so the crystal may be unstable against one.", "The values with spin–orbit coupling rest on a further run, with no atom moved and the spins started along c. All the others leave it out.", "The hull is built from a list of measured and predicted phases of these elements, in the same method. Most of those were relaxed by a learned potential and then loosely by DFT, which in a few left the potential's cell as it was.", "In our tests the cohesive energies of 22 transition metals missed by 0.4 eV per atom on average, and a compound carries its elements' errors in proportion.", "The states at the Fermi level are averaged over about 0.1 eV.", "Our list of phases has no other structure of this formula, so none was compared.", "r²SCAN puts the magnetic metals Cr, Fe and Co too low in energy beside many of their compounds, so one that has been made can seem unstable, most of all where that element is among its competing phases. In our tests, the formation energies of CoSb, Co₂P, Zr₂Co, HfCo₂, FeGe, FeSi and Cr₃Si lay about 0.1 to 0.2 eV per atom above measured ones, but those of Pt's alloys with Cr or Fe (CrPt₃, FePt, FePt₃ and Fe₃Pt) lay about as far below.", "r²SCAN can give a metal moments that are too large, or that the real one lacks, and can choose the wrong order."], "values": {"formation_energy_eV_per_atom": -0.437, "energy_above_hull_meV_per_atom": 129, "cohesive_energy_eV_per_atom": 5.78, "band_gap_eV": 0.0, "states_at_fermi_level_per_eV_per_atom": 0.27, "unenhanced_sommerfeld_coefficient_mJ_per_K2_per_mol_of_atoms": 0.62, "density_g_per_cm3": 10.3, "volume_Å3_per_atom": 14.42, "magnetic_order": "antiferromagnetic", "kind_of_order_is_decided_in_this_method": true, "net_moment_μB_per_formula_unit": 0.0, "formation_energy_with_spin_orbit_eV_per_atom": -0.436, "band_gap_with_spin_orbit_eV": 0.0, "states_at_fermi_level_with_spin_orbit_per_eV_per_atom": 0.27, "dimensions_of_bonding": 3, "is_polar": false, "nearest_neighbours_Å": {"Fe–C": 1.87, "Fe–Ge": 2.38, "Hf–C": 2.38}, "neighbours": {"Hf": "2 C at 2.38 Å (97° apart), 5 Ge (2 at 2.79, 1 at 2.82 and 2 at 2.95 Å), 5 Fe (4 at 3.02 and 1 at 3.12 Å) and 1 Hf at 3.15 Å", "Fe": "1 C at 1.87 Å, 3 Ge (2 at 2.38 and 1 at 2.53 Å), 2 Fe at 2.50 Å and 5 Hf (4 at 3.02 and 1 at 3.12 Å)", "Ge": "3 Fe (2 at 2.38 and 1 at 2.53 Å), 1 Ge at 2.51 Å and 5 Hf (2 at 2.79, 1 at 2.82 and 2 at 2.95 Å)", "C": "2 Fe at 1.87 Å (180° apart) and 4 Hf at 2.38 Å [CFe₂Hf₄ octahedron, angles 83 to 97°]"}, "lowest_mixture_of_other_formulas": [{"formula": "Hf4GeC3", "space_group": "P6_3/mmc", "share_of_atoms": 0.381, "formation_energy_eV_per_atom": -1.013, "structure_is_by_analogy": true}, {"formula": "HfFe6Ge6", "space_group": "P6/mmm", "share_of_atoms": 0.309, "formation_energy_eV_per_atom": -0.174, "structure_is_from": "the Materials Project"}, {"formula": "HfFeGe", "space_group": "Pnma", "share_of_atoms": 0.214, "formation_energy_eV_per_atom": -0.557, "structure_is_from": "our own calculations"}, {"formula": "Fe3Ge", "space_group": "Pm-3m", "share_of_atoms": 0.095, "formation_energy_eV_per_atom": -0.075, "structure_is_from": "the Materials Project"}], "energy_above_that_mixture_meV_per_atom": 129}, "structure": {"cell": {"a": 10.242, "b": 3.561, "c": 6.592, "beta": 122.92}, "sites": [["Hf", "4i", 0.4408, 0, 0.724], ["Fe", "4i", 0.2057, 0, 0.0826], ["Ge", "4i", 0.1437, 0, 0.6548], ["C", "2a", 0, 0, 0]], "relaxed_in": "r²SCAN", "before_relaxation": {"source": "a calculated one from the Alexandria database", "space_group": "C2/m", "cell": {"a": 10.237, "b": 3.74, "c": 6.449, "beta": 126.42}, "sites": [["Hf", "4i", 0.4451, 0, 0.7184], ["Fe", "4i", 0.1997, 0, 0.0874], ["Ge", "4i", 0.1562, 0, 0.6807], ["C", "2a", 0, 0, 0]]}}, "notes_on_the_results": {"notes": ["The formation energy is relative to hcp Hf, ferromagnetic bcc Fe, diamond Ge and graphite.", "It has no gap, as the valence and conduction bands overlap, by at least 0.44 eV.", "With spin–orbit coupling it has no gap, as the valence and conduction bands overlap by at least 0.39 eV. Without it there is none, as they overlap by at least 0.44 eV. The two overlaps come from different k-points, so a change in them needn't all be the coupling's."]}, "run_times": {"relaxation_and_ground_state": ["The learned potential PET-OMat, first guess at the structure, which DFT may not use (7 atoms): 8 s on 4 vCPUs (AMD EPYC).", "r²SCAN single point, 7 runs (7 atoms): from 11 s (540 k-points, light settings) to 24 s (864 k-points) on 4 vCPUs (AMD EPYC), summing to 1.7 min.", "r²SCAN single point, 39 runs (spin-polarised): from 8 s (7 atoms, 420 k-points, light settings) to 45 s (14 atoms, 240 k-points, light settings) on 16 vCPUs, summing to 13 min.", "r²SCAN relaxation, 15 runs (spin-polarised): from 15 s (7 atoms, 432 k-points, 5 steps) to 1.7 min (28 atoms, 112 k-points, 9 steps) on 16 vCPUs, summing to 8.7 min.", "r²SCAN single point with band energies, 3 runs (14 atoms, 420 k-points, spin-polarised): from 26 s (bands at 30 k-points) to 47 s (bands at 316 k-points) on 16 vCPUs (AMD EPYC), summing to 1.7 min.", "r²SCAN single point with density of states (14 atoms, 96 k-points, 768-point k-mesh for the density of states, spin-polarised): 30 s on 16 vCPUs (AMD EPYC).", "r²SCAN+SOC single point with density of states (14 atoms, 96 k-points, 768-point k-mesh for the density of states): 66 s on 16 vCPUs (AMD EPYC).", "r²SCAN+SOC single point with band energies (14 atoms, 96 k-points, bands at 15 k-points): 37 s on 16 vCPUs (AMD EPYC).", "Together these used 6.9 vCPU-hours."]}}